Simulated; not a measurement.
{"formula": "FePt3", "space_group": "Cmmm", "property": "relaxed structure and formation energy", "method": {"name": "r²SCAN", "program": "our DFT code", "known_error": "On magnetic metals in our tests, it missed measured formation enthalpies by 0.08 eV per atom and volumes by 2% on average. Its competing phases and elements may have used any of our builds. Put on one zero, their energies agreed within 0.13 meV per atom in nine of ten, but about one magnetic run in fifty ended in another state."}, "notes": ["A learned potential took the relaxation's first steps, and DFT finished it. No distortion of lower symmetry was looked for, except any that an order of spins or orbitals brings, so the crystal may be unstable against one.", "The values with spin–orbit coupling rest on a further run, with no atom moved and the spins started along c. All the others leave it out. In our tests on six compounds, our DFT code and VASP differed by 0.01 eV per atom on average in the coupling's effect on the formation energy.", "The hull is built from a list of measured and predicted phases of these elements, in the same method. Most of those were relaxed by a learned potential and then loosely by DFT, which in a few left the potential's cell as it was.", "In our tests the cohesive energies of 22 transition metals missed by 0.4 eV per atom on average, and a compound carries its elements' errors in proportion.", "The states at the Fermi level are averaged over about 0.1 eV.", "A label such as Pt1 counts that element's sites, in the structure's order.", "The formation energy is relative to ferromagnetic bcc Fe and fcc Pt.", "r²SCAN puts the magnetic metals Cr, Fe and Co too low in energy beside many of their compounds, so one that has been made can seem unstable, most of all where that element is among its competing phases. In our tests, the formation energies of CoSb, Co₂P, Zr₂Co, HfCo₂, FeGe, FeSi and Cr₃Si lay about 0.1 to 0.2 eV per atom above measured ones, but those of Pt's alloys with Cr or Fe (CrPt₃, FePt, FePt₃ and Fe₃Pt) lay about as far below.", "r²SCAN can give a metal moments that are too large, or that the real one lacks, and can choose the wrong order."], "structure": {"cell": {"a": 5.472, "b": 7.787, "c": 2.765}, "sites": [["Fe", "2a", 0, 0, 0], ["Pt", "2b", 0.5, 0, 0], ["Pt", "4f", 0.25, 0.25, 0.5]], "relaxed_in": "r²SCAN", "before_relaxation": {"source": "a calculated one from the Alexandria database", "space_group": "Cmmm", "cell": {"a": 5.53, "b": 7.841, "c": 2.768}, "sites": [["Fe", "2a", 0, 0, 0], ["Pt", "2b", 0.5, 0, 0], ["Pt", "4f", 0.25, 0.25, 0.5]]}}, "values": {"formation_energy_eV_per_atom": -0.219, "energy_above_hull_meV_per_atom": 79, "cohesive_energy_eV_per_atom": 5.65, "band_gap_eV": 0.0, "states_at_fermi_level_per_eV_per_atom": 0.7, "unenhanced_sommerfeld_coefficient_mJ_per_K2_per_mol_of_atoms": 1.66, "density_g_per_cm3": 18.07, "volume_Å3_per_atom": 14.73, "magnetic_order": "ferromagnetic", "kind_of_order_is_decided_in_this_method": true, "net_moment_μB_per_formula_unit": 4.44, "formation_energy_with_spin_orbit_eV_per_atom": -0.2, "band_gap_with_spin_orbit_eV": 0.0, "states_at_fermi_level_with_spin_orbit_per_eV_per_atom": 0.76, "dimensions_of_bonding": 3, "is_polar": false, "nearest_neighbours_Å": {"Fe–Pt": 2.74, "Pt–Pt": 2.74}, "neighbours": {"Fe": "10 Pt (2 at 2.74 and 8 at 2.75 Å) and 2 Fe at 2.76 Å [cuboctahedron]", "Pt1": "2 Fe at 2.74 Å and 10 Pt (8 at 2.75 and 2 at 2.76 Å) [cuboctahedron]", "Pt2": "8 Pt (2 at 2.74, 4 at 2.75 and 2 at 2.76 Å) and 4 Fe at 2.75 Å [cuboctahedron]"}, "lowest_mixture_of_other_formulas": [{"formula": "FePt2", "space_group": "I4/mmm", "share_of_atoms": 0.5, "formation_energy_eV_per_atom": -0.308, "structure_is_from": "Alexandria"}, {"formula": "FePt5", "space_group": "Cmmm", "share_of_atoms": 0.5, "formation_energy_eV_per_atom": -0.225, "structure_is_from": "OQMD"}], "energy_above_that_mixture_meV_per_atom": 48}, "measured": ["Measured on Pt3Fe (isoferroplatinum, Pm-3m): density 18.41 g/cm³ (calculated from X-ray cell).", "Measured on Pt3Fe (isoferroplatinum, Pm-3m): density 18.42 g/cm³ (calculated from X-ray cell).", "Measured on FePt3 (Pm-3m): formation enthalpy -82.78 kJ/mol, or -0.2145 eV/atom (high-temperature direct synthesis calorimetry).", "Measured on FePt3 (Pm-3m): formation enthalpy -82.6 kJ/mol (give or take 0.024).", "Measured on Fe0.25Pt0.75 (alloy, Fm-3m): saturation moment per atom 0.94 μB (4.2 K, magnetization).", "Measured on FePt3 (disordered fcc, Fm-3m): saturation moment per atom 1 μB (disordered by cold working, low temperature).", "Measured on FePt3 (Pm-3m): volume 14.42 Å³/atom (diffraction)."], "notes_on_the_results": {"notes": ["The crystal lies 79 meV per atom above another structure of this formula, a measured one (COD 9013737) in space group Pm-3m. That structure has a formation energy of −0.297 eV per atom and 14.6 Å³ per atom, and is listed with 4 atoms in its primitive cell. On its own mesh of k-points, that structure's gap is zero in r²SCAN."]}, "run_times": {"relaxation_and_ground_state": ["The learned potential PET-OMat, first guess at the structure, which DFT may not use (4 atoms): 11 s on 4 vCPUs (AMD EPYC).", "Our DFT code, r²SCAN single point, 8 runs: from 9 s (4 atoms, 144 k-points, spin-polarised) to 29 s (8 atoms, 7×7×7 k-mesh, spin-polarised, light settings) on 4 vCPUs, summing to 2.4 min.", "Our DFT code, r²SCAN single point, 7 runs (spin-polarised): from 8 s (8 atoms, 384 k-points, light settings) to 24 s (16 atoms, 192 k-points, light settings) on 16 vCPUs, summing to 1.9 min.", "Our DFT code, r²SCAN relaxation, 7 runs (spin-polarised): from 8 s (4 atoms, 704 k-points, 4 steps) to 33 s (8 atoms, 1,728 k-points, 4 steps) on 16 vCPUs, summing to 2.6 min.", "Our DFT code, r²SCAN single point with band energies (4 atoms, 3,456 k-points, bands at 520 k-points, spin-polarised): 14 s on 16 vCPUs (AMD EPYC).", "Our DFT code, r²SCAN single point with density of states (4 atoms, 2,662 k-points, spin-polarised): 14 s on 16 vCPUs (AMD EPYC).", "Our DFT code, r²SCAN+SOC single point with density of states (4 atoms, 2,662 k-points): 38 s on 16 vCPUs (AMD EPYC).", "Together these used 99 vCPU-minutes."]}}